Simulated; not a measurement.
{"formula": "La5Ir2Sn", "space_group": "I4/mcm", "property": "magnetic ground state among collinear orders", "method": {"name": "r²SCAN", "program": "dft", "known_error": "On metals with no moment on V to Ni or in an f shell in our tests, it told rightly whether a magnet has a net moment or is an antiferromagnet in 4 of 7, gave moments to 7 of 18 that have no magnetic order, and made weak magnets' moments several times too large. Its competing phases and elements may have used any of our builds. Put on one zero, their energies agreed within 0.13 meV per atom in nine of ten, but about one magnetic run in fifty ended in another state."}, "notes": ["The values with spin–orbit coupling rest on a further run, with no atom moved and the spins started along c. All the others leave it out.", "The polarisation is averaged over about 0.1 eV.", "This is the lowest state found from eight collinear starts."], "caution": "Some of these results are doubtful; see the notes after them.", "values": {"magnetic_order": "ferromagnetic", "kind_of_order_is_decided_in_this_method": false, "net_moment_μB_per_formula_unit": 0.41, "magnetisation_T": 0.02, "spin_polarisation_at_fermi_level_percent": 2, "with_spin_orbit": {"net_spin_moment_μB_per_formula_unit": 0.3}, "without_it_on_the_same_k_points": {"net_spin_moment_μB_per_formula_unit": 0.32}}, "structure": {"cell": {"a": 8.134, "c": 14.198}, "sites": [["La", "4c", 0, 0, 0], ["La", "16l", 0.1605, 0.6605, 0.1322], ["Ir", "8h", 0.3586, 0.8586, 0], ["Sn", "4a", 0, 0, 0.25]], "relaxed_in": "r²SCAN", "starting_structure": "a calculated one from the Alexandria database"}, "ground_state": {"method": "r²SCAN", "program": "dft", "energy_above_hull_meV_per_atom": 6}, "notes_on_the_results": {"notes": ["Its moments are too faint for the states to be ranked, so the kind of order isn't decided.", "The moment lies between the atoms. DFT often gives a metal weak moments that the real one lacks, so this one's may not be real."]}}